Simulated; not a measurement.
{"formula": "Li6Si2O7", "space_group": "P-42_1m", "property": "spin–orbit splittings at the band edges", "method": {"name": "r²SCAN with spin–orbit coupling", "program": "dft", "known_error": "In our tests on 11 semiconductors with no atom heavier than tellurium, r²SCAN's split-off energies were typically 5% under the measured ones (in Carrier and Wei, arXiv:cond-mat/0403409), while its gaps are usually too narrow, and its spin splittings have had only one test against measurement (Sakano et al., arXiv:1205.3005)."}, "notes": ["The bands, and so the gap, were made self-consistent with spin–orbit coupling, with no atom moved.", "The remaining notes are on the crystal's structure and ground state.", "The gap in r²SCAN is typically 20 to 30% too narrow, by our tests."], "structure": {"cell": {"a": 7.693, "c": 4.83}, "sites": [["Li", "4e", 0.1109, 0.6109, 0.1854], ["Li", "8f", 0.0827, 0.136, 0.2036], ["Si", "4e", 0.3558, 0.8558, 0.3212], ["O", "2c", 0, 0.5, 0.8157], ["O", "4e", 0.3692, 0.8692, 0.656], ["O", "8f", 0.0985, 0.1635, 0.7897]], "relaxed_in": "r²SCAN", "starting_structure": "a measured one from the Crystallography Open Database"}, "values": {"r²SCAN_gap_without_the_coupling_eV": 5.59, "r²SCAN_gap_with_the_coupling_eV": 5.59, "valence_top_at": "A", "conduction_bottom_at": "Γ", "valence_spin_splitting_meV": 0, "conduction_spin_splitting_meV": 0, "conduction_spin_splitting_coefficient_α_eV_Å": "under 0.05"}, "ground_state": {"method": "r²SCAN", "program": "dft", "energy_above_hull_meV_per_atom": 16, "magnetic_order": "none"}, "notes_on_the_results": {"notes": ["Without the coupling, neither edge is a threefold level that lies clear of the other bands, so no split-off energy is given.", "Spins at the valence edge: the band's two branches lie within 1 meV of each other. At A the level is fourfold, or nearly, so no one linear coefficient describes it.", "Spins at the conduction edge: the band's two branches lie within 1 meV of each other. Near Γ they have no splitting that is linear in k, or one with a coefficient under 0.05 eV Å."]}, "run_times": {"this_property": ["r²SCAN+SOC single point with band energies (30 atoms, 45 k-points, with a search for the band edges over many further k-points): 49 s on 16 vCPUs (AMD EPYC)."]}}